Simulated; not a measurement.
{"formula": "Cu2Mg(PO4)2", "space_group": "C2", "property": "altermagnetism and spin splitting", "method": {"name": "r²SCAN+U (U = 3 eV on Cu)", "program": "dft", "known_error": "Its classing of a given order agreed with a second analysis for all 137 antiferromagnets in our tests, so it is as sure as the calculated order and structure."}, "notes": ["These values belong to the calculated collinear order, which may well not be the real one, and another order would have others.", "The remaining notes are on the crystal's structure and ground state.", "In our tests on ten oxides and oxychlorides of divalent Cu, the gap in r²SCAN with a U missed measured ones by 0.4 eV on average, and was from 1.0 too narrow to 0.4 too wide.", "r²SCAN+U can choose the wrong magnetic order, or give one to a crystal that really has none."], "values": {"is_altermagnet": false, "largest_spin_moment_within_a_sphere_μB": 0.76}, "structure": {"cell": {"a": 5.518, "b": 9.483, "c": 6.061, "beta": 116.25}, "sites": [["Cu", "2a", 0, 0, 0], ["Cu", "2b", 0, 0.2313, 0.5], ["Mg", "2a", 0, 0.3482, 0], ["P", "2a", 0, 0.6399, 0], ["P", "2b", 0, 0.895, 0.5], ["O", "4c", 0.0433, 0.9947, 0.3233], ["O", "4c", 0.1029, 0.5377, 0.8621], ["O", "4c", 0.2337, 0.7415, 0.1571], ["O", "4c", 0.2491, 0.8002, 0.6459]], "relaxed_in": "r²SCAN+U (U = 3 eV on Cu)", "starting_structure": "a calculated one from the Materials Project"}, "ground_state": {"method": "r²SCAN+U", "program": "dft", "energy_above_hull_meV_per_atom": 71, "magnetic_order": "antiferromagnetic"}, "notes_on_the_results": {"notes": ["In the calculated order, spins are opposed in half of the Cu1–Cu2 pairs at 3.74 Å and in half at 3.99 Å. An element's sites are numbered as they come in the structure. The real crystal's pattern can be another.", "It isn't an altermagnet, since a translation takes one spin's atoms to the other's, which makes the two spins' bands the same at every k-point. None of the orders that were searched is one.", "The remaining notes are on the crystal's structure and ground state.", "Another structure of this formula, one from the Materials Project in space group P1, lies 71 meV per atom below the crystal."]}}